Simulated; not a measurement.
{"formula": "Mg5Se4S", "space_group": "Immm", "property": "point defect", "of": {"defect": "Se vacancy", "site": ["Se", "4j", 0.5, 0, 0.302]}, "method": {"name": "r²SCAN supercell at one k-point, searched from several starting structures in PBEsol, corrected for its size, and set against HSE06's band edges", "program": "VASP 6.6.1, with our DFT code for the band edges and the permittivity, and pydefect 0.10.1 for the correction", "known_error": "Seven anion vacancies' levels were 0.6 eV from measured ones on average; formation energies were 0.5 eV off for Schottky and Frenkel pairs, nearly all in halides, and a like calculation of neutral oxygen vacancies was 0.8 eV off."}, "notes": ["Aligned by the mean electrostatic potential, HSE06's valence-band top lies 0.33 eV below r²SCAN's, and its conduction-band bottom 0.10 eV below r²SCAN's, whose gap is 2.47 eV with the supercell's settings. Unless it is said below, a deep level stays put while those edges move, so its depth changes by that edge's shift.", "The remaining notes are on the crystal's structure and ground state.", "The gap in r²SCAN is typically 20 to 30% too narrow, by our tests."], "caution": "Some of these results are doubtful; see the notes after them.", "structure": {"cell": {"a": 3.83, "b": 5.422, "c": 19.167}, "sites": [["Mg", "2a", 0, 0, 0], ["Mg", "4i", 0, 0, 0.2016], ["Mg", "4i", 0, 0, 0.4055], ["Se", "4j", 0.5, 0, 0.0991], ["Se", "4j", 0.5, 0, 0.302], ["S", "2d", 0.5, 0, 0.5]], "relaxed_in": "r²SCAN", "starting_structure": "a calculated one from the Alexandria database"}, "values": {"host_band_gap_eV": 2.69, "stable_charges": [2, 1, 0], "further_charges_may_be_stable": true, "transition_levels": [{"charges": "+2/+1", "above_valence_band_eV": 2.0, "below_conduction_band_eV": 0.69}, {"charges": "+1/0", "above_valence_band_eV": 2.22, "below_conduction_band_eV": 0.48}], "formation_energy_with_fermi_level_at_valence_band_top_eV": {"+2": -2.6, "+1": -0.6, "0": 1.62}, "formation_energy_with_fermi_level_in_mid_gap_eV": 0.1, "growth_for_these_energies": {"favours_the_defect": "most", "chemical_potentials_from_elements_at_0_K_eV": {"Se": -2.95}, "in_equilibrium_with": ["the phases into which the crystal would decompose, in its place", "elemental Mg", "solid MgSe from the Materials Project"]}, "opposite_growth": {"chemical_potentials_from_elements_at_0_K_eV": {"Se": -0.03}, "in_equilibrium_with": ["the phases into which the crystal would decompose, in its place", "solid MgSe from the Materials Project", "solid MgSe₂ from the Materials Project"], "adds_to_formation_energy_eV": 2.91}, "unpaired_electrons": {"+2": 0, "+1": 1, "0": 0}, "capture_of_a_carrier": {"charge_before": 1, "captures": "hole", "zero_phonon_line_eV": 2.0, "relaxation_energy_eV": 0.77, "mean_phonon_energy_meV": 29, "huang_rhys_factor": 26.6, "classical_barrier_to_nonradiative_capture_eV": 0.49, "emission_peak_if_radiative_eV": 1.23, "emission_width_at_300_K_eV": 0.49}}, "ground_state": {"method": "r²SCAN", "program": "our DFT code", "energy_above_hull_meV_per_atom": 17, "magnetic_order": "none"}, "notes_on_the_results": {"notes": ["Charges from +2 to 0 were calculated, in a supercell of 60 atoms whose images lie 11.5 Å apart. There, at one mean-value k-point, away from Γ, VASP relaxed eight defect structures with PBEsol, and then, with r²SCAN, the best at each charge that the defect held. A relaxation stops, often at its first step in the second functional, once it is predicted to gain under 4 meV more in the first or 8 meV in the second, and that gain is counted. One that runs out of steps may have up to 50 meV left. The size correction (after Kumagai and Oba) uses a static permittivity of 16.7 to 18.6 by axis. Of two sites it is on the one that is lowest at a charge of +2, by 0.17 eV in PBEsol. Its other charges were started only there, and on another site its levels may differ.", "At a charge of +2, its 6 nearest Mg (at first 2.71 to 2.76 Å away) move about 0.25 Å outwards. At a charge of +1, with one unpaired electron, its 6 nearest Mg (at first 2.71 to 2.76 Å away) move about 0.1 Å outwards. At a charge of 0, its 6 nearest Mg (at first 2.71 to 2.76 Å away) move about 0.1 Å inwards.", "These energies put the crystal 17 meV per atom above its competing phases of other formulas, which is within the functional's error, so it is taken as level with them, which narrows the chemical potentials' range or fixes them.", "At a charge of +1 the defect can capture a hole from the valence-band top, which frees 2.00 eV. The atoms then move, by 2.9 amu^½ Å in mass-weighted distance, and give 0.77 eV to phonons, so the emission peaks at 1.23 eV. Of that relaxation, 0.23 eV is the correction for the cell's size, mostly for the ions' polarisation beyond it. The motion and its forces are only those within the cell. By the forces that set off that motion, the phonons' mean energy is 29 meV, and so the Huang–Rhys factor is 27. That makes the band 0.35 eV wide at half its height in the cold, and 0.49 eV at 300 K. The two states' parabolas cross 0.49 eV up, which is the classical barrier to capture without light. Any error in HSE06's gap passes into these energies. Stiff modes rule the phonons' mean energy, so the Huang–Rhys factor is a lower bound. In our tests in GaN, this method's emission peaks were 0.15 to 0.9 eV too low.", "No run was made at a negative charge, since the search stops where PBEsol shows no level of the defect's own for more electrons, so such a state isn't ruled out.", "With the Fermi level less than 1.30 eV above the valence-band top its energy is below zero, so it would form until it had pushed the Fermi level back.", "The charge +1 is stable by only 0.11 eV, which is within this method's error, so it may not be stable at all. HSE06 often makes so wide a gap too narrow, by a few tenths of an eV or, in the widest, by over 2 eV, so levels may lie further from one edge or both than is given, and one just inside the true gap may be missed. The edges' error also passes into the formation energies of charged states, and of those with a shallow or localised carrier."]}, "run_times": {"this_property": ["Our DFT code, r²SCAN single point (10 atoms, 48 k-points): 8 s on 4 vCPUs (AMD EPYC).", "Our DFT code, HSE06 single point with band energies (10 atoms, 64 k-points, bands at 1 k-point): 61 s on 16 vCPUs (AMD EPYC).", "Our DFT code, r²SCAN single point with band energies (10 atoms, 144 k-points, bands at 4 k-points): 11 s on 4 vCPUs (AMD EPYC).", "Our DFT code, r²SCAN DFPT Γ-point phonons, permittivity and Born charges with their ground state (10 atoms, 80 k-points, further k-points of its own for the field's response): 34 s on 16 vCPUs (AMD EPYC).", "pydefect, finite-size charge corrections, 9 runs: 2 to 3 s each on 4 vCPUs (AMD EPYC), summing to 23 s.", "Its runs, timed or not, include those on the perfect crystal, and any on an element, but not those behind its hull of competing phases."]}}